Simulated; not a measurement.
{"formula": "YNi2B2C", "space_group": "I4/mmm", "property": "sound speeds, the Debye temperature, and rough estimates of the thermal conductivity", "method": {"name": "Christoffel's equation for sound, starting from the crystal as relaxed in BLYP", "program": "dft", "run_in": "BLYP", "by_quantity": ["Debye temperature, longitudinal speed of sound, transverse speed of sound: BLYP, from the elastic constants"], "in_general": "The elastic constants, from strained cells in the ground state's own method, give the speeds and the Debye temperature. Cahill's model gives the conductivity of a glass, and Slack's formula a rough one for the crystal, with no scattering calculated and the anharmonicity guessed from Poisson's ratio. In our test on 51 measured crystals, with r²SCAN's elastic constants, Slack's was typically off by a factor of 2.6, either way. The ground state's own program gives the stresses. Our own scripts fit the elastic constants to them, and apply the published formulas."}, "values": {"longitudinal_sound_speed_of_a_polycrystal_in_km/s": 6.57, "shear_sound_speed_of_a_polycrystal_in_km/s": 3.38, "Debye_mean_of_the_sound_speeds_in_km/s": 3.76, "highest_sound_speed_in_any_direction_in_km/s": 7.06, "lowest_sound_speed_in_any_direction_in_km/s": 3.07, "acoustic_impedance_of_a_polycrystal_in_MRayl": 38.6, "Debye_temperature_from_the_elastic_constants_in_K": 499, "least_lattice_thermal_conductivity_at_300_K_by_Cahill's_model_in_W/(m_K)": 1.21, "lattice_thermal_conductivity_at_300_K_by_Slack's_formula_in_W/(m_K)": null}, "structure": {"cell": {"a": 3.59, "c": 10.522}, "sites": [["Y", "2a", 0, 0, 0], ["Ni", "4d", 0, 0.5, 0.25], ["B", "4e", 0, 0, 0.3582], ["C", "2b", 0, 0, 0.5]], "relaxed_in": "BLYP", "starting_structure": "a calculated one from the Materials Project"}, "notes_on_the_results": {"notes": ["Sound, from the elastic constants by the DFT code's BLYP: in a polycrystal 6.57 km/s lengthwise and 3.38 in shear, from a bulk modulus of 164 GPa, a shear modulus of 67.1 GPa and a density of 5.88 g/cm³. Its acoustic impedance is 38.6 MRayl.", "The three waves' speeds in km/s are 6.55, 4.26 and 3.07 along a; 6.43, 3.07 and 3.07 along c. Over all directions they range from 3.07 to 7.06.", "Debye temperature: 499 K, from a mean speed of 3.76 km/s, which is over the single crystal's directions and weights the slowest waves most.", "Cahill's model gives 1.21 W/(m K) at 300 K for the conductivity that its lattice would have as a glass, which is roughly the least that it could have.", "In BLYP it is a metal, whose electrons carry and scatter heat, so Slack's estimate is left out."]}, "run_times": {"this_calculation": ["BLYP relaxation in a fixed cell for the elastic constants, 4 runs (6 atoms, 19×19×19 k-mesh): from 55 s to 76 s (both of those: 4 steps) on 16 vCPUs, summing to 4.3 min."]}}